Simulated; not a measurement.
{"formula": "Cs4Ti3S14", "space_group": "C2/c", "property": "spin–orbit splittings at the band edges", "method": {"name": "r²SCAN with spin–orbit coupling", "program": "dft", "known_error": "In our tests on 11 semiconductors with no atom heavier than tellurium, r²SCAN's split-off energies were typically 5% under the measured ones (in Carrier and Wei, arXiv:cond-mat/0403409), while its gaps are usually too narrow, and its spin splittings have had only one test against measurement (Sakano et al., arXiv:1205.3005)."}, "notes": ["The bands, and so the gap, were made self-consistent with spin–orbit coupling, with no atom moved.", "The crystal has an inversion, which with time reversal keeps every level twofold, so no band's spins are split.", "The remaining notes are on the crystal's structure and ground state.", "The gap in r²SCAN+rVV10 is typically 20 to 30% too narrow, by our tests."], "values": {"r²SCAN_gap_without_the_coupling_eV": 1.49, "r²SCAN_gap_with_the_coupling_eV": 1.49, "valence_top_at": "Γ", "conduction_bottom_at": "Γ", "valence_spin_splitting_meV": 0, "valence_spin_splitting_coefficient_α_eV_Å": 0, "conduction_spin_splitting_meV": 0, "conduction_spin_splitting_coefficient_α_eV_Å": 0}, "structure": {"cell": {"a": 21.277, "b": 8.418, "c": 13.683, "beta": 113.37}, "sites": [["Cs", "8f", 0.0605, 0.2388, 0.1499], ["Cs", "8f", 0.2064, 0.3208, 0.6148], ["Ti", "4e", 0, 0.738, 0.25], ["Ti", "8f", 0.1672, 0.2537, 0.9175], ["S", "8f", 0.0416, 0.3425, 0.614], ["S", "8f", 0.0682, 0.0929, 0.916], ["S", "8f", 0.0844, 0.4745, 0.8702], ["S", "8f", 0.0971, 0.1656, 0.7165], ["S", "8f", 0.1466, 0.0365, 0.4011], ["S", "8f", 0.1725, 0.4917, 0.3435], ["S", "8f", 0.2207, 0.2818, 0.0976]], "relaxed_in": "r²SCAN+rVV10", "starting_structure": "a measured one from the Crystallography Open Database"}, "ground_state": {"method": "r²SCAN+rVV10", "program": "dft", "energy_above_hull_meV_per_atom": 0, "magnetic_order": "none"}, "notes_on_the_results": {"notes": ["Without the coupling, neither edge is a threefold level that lies clear of the other bands, so no split-off energy is given."]}, "run_times": {"this_property": ["r²SCAN single point, 2 runs (42 atoms): 11 s (12 k-points) and 11 s (36 k-points) on 16 vCPUs (AMD EPYC).", "r²SCAN single point with band energies, 2 runs (42 atoms, 12 k-points): 9 s (bands at 5 k-points) and 34 s (bands at 42 k-points) on 16 vCPUs (AMD EPYC).", "r²SCAN+SOC single point with band energies (42 atoms, 12 k-points, with a search for the band edges over many further k-points): 55 s on 16 vCPUs (AMD EPYC).", "Together these used 32 vCPU-minutes."]}}